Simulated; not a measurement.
{"formula": "B13N2", "space_group": "C2/m", "property": "pair of antisites", "of": {"defect": "B and N on each other's sites", "charge": 0}, "method": {"name": "r²SCAN supercell, relaxed in a fixed cell", "program": "dft", "known_error": "It wasn't checked against measurement; in seven tests a larger cell changed it by up to 0.34 eV, and may change it by more where the two atoms aren't neighbours or leave their sites."}, "notes": ["An element's sites are numbered in the order in which the structure lists them.", "The remaining notes are on the crystal's structure and ground state.", "r²SCAN can give a metal moments that are too large, or that the real one lacks, and can choose the wrong order."], "caution": "The crystal's structure or ground state is in some doubt; see the notes after the results.", "structure": {"cell": {"a": 8.856, "b": 5.451, "c": 9.544, "beta": 112.26}, "sites": [["B", "4i", 0.033, 0, 0.3386], ["B", "4i", 0.1696, 0, 0.6678], ["B", "4i", 0.2585, 0, 0.3019], ["B", "4i", 0.3317, 0, 0.8357], ["B", "4i", 0.4622, 0, 0.1577], ["B", "8j", 0.0363, 0.2607, 0.6], ["B", "8j", 0.0408, 0.2388, 0.0997], ["B", "8j", 0.1683, 0.3338, 0.0017], ["B", "8j", 0.1699, 0.1677, 0.5054], ["N", "4i", 0.0859, 0, 0.1988], ["N", "4i", 0.4229, 0, 0.3025]], "relaxed_in": "r²SCAN", "starting_structure": "a calculated one from the Materials Project"}, "values": {"energy_to_exchange_two_nearby_atoms_eV": null}, "ground_state": {"method": "r²SCAN", "program": "dft", "energy_above_hull_meV_per_atom": 103, "magnetic_order": "antiferromagnetic", "kind_of_order_is_decided_in_this_method": false}, "notes_on_the_results": {"notes": ["Its energy isn't settled. Of the 99 atoms over 5.1 Å away, it moves 1 by more than the 0.5 Å that is allowed. The largest such move is B's 0.69 Å, so the supercell may be too small for it, or the crystal unstable. The crystal itself has a lower form, into which the defect lets it relax. With both atoms back on their own sites, the supercell of 180 atoms relaxes to 22 meV per atom under the crystal, or 4.00 eV in all. There B has moved furthest, by 0.66 Å, and to within 0.1 Å the space group is C2. In a supercell of 180 atoms that repeats every 8.9 Å, the calculation gave 0.97 eV for the exchange of B6–N2 (1.56 Å). The swap is set against the supercell relaxed without it, which lies 4.00 eV under the undistorted crystal. The cell's net moment changed by 5.92 μB. A lone swap's energy in this crystal may be very different, so nothing here counts as a value. A learned potential (PET-OMat) finds the crystal itself ready to distort, as DFT does, so DFT started from the undistorted crystal. Other minima weren't looked for, and one may be lower.", "The remaining notes are on the crystal's structure and ground state.", "The crystal's relaxation began in space group R-3m with 15 atoms in the primitive cell, and didn't keep that symmetry.", "The magnetic order is undecided, since the lowest states are too close to rank with confidence.", "Against the structure on which the magnetic orders were first compared, the lowest one's relaxation strains the crystal by up to 1.4% and shifts atoms by up to 0.47 Å.", "The ground state's Fermi level lies about 1.6 eV above a gap of about 1.3 eV, with 4 electrons between them for every 60 atoms."]}, "run_times": {"this_property": ["Choice of a supercell: 2 s on 16 vCPUs (AMD EPYC).", "The learned potential PET-OMat, relaxations of a supercell with an antisite pair (180 atoms, 21 defect positions): 3.1 min on 16 vCPUs (Intel Xeon).", "r²SCAN relaxation in a fixed cell, 24 runs (180 atoms, 12 k-points, spin-polarised): from 3.8 min (11 steps) to 18 min (32 steps) on 16 vCPUs (AMD EPYC), summing to 4.0 h.", "r²SCAN single point, 2 runs (60 atoms, spin-polarised): 13 s (36 k-points) and 97 s (441 k-points) on 16 vCPUs (AMD EPYC).", "r²SCAN single point, 3 runs (180 atoms, 147 k-points, spin-polarised): 9.1 to 17 min each on 32 vCPUs (AMD EPYC), summing to 42 min.", "Together these used 88 vCPU-hours.", "Its runs, timed or not, include those on the perfect crystal."]}}